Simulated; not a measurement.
{"formula": "BaSe", "space_group": "Fm-3m", "property": "a first look at the mean thermal expansion and, from orthorhombic up, each axis's", "method": {"name": "quasi-harmonic phonons in a learned potential, starting from the crystal as relaxed in r²SCAN+rVV10", "program": "the learned potential PET-MAD", "settings": {"potential": "PET-MAD"}, "run_in": "PET-MAD", "by_quantity": ["bulk modulus: PET-MAD, Reuss's bound at 300 K, on a structure that the potential relaxed and DFT didn't", "Grüneisen parameter, linear thermal expansion: PET-MAD, quasi-harmonic to first order, on a structure that the potential relaxed and DFT didn't, at 300 K", "heat capacity: PET-MAD, quasi-harmonic to first order, at constant pressure, on a structure that the potential relaxed and DFT didn't, at 300 K", "mean linear thermal expansion: PET-MAD, quasi-harmonic to first order, on a structure that the potential relaxed and DFT didn't"], "in_general": "The potential, not DFT, relaxes the crystal, whose phonons are calculated with it pulled and pushed. Grüneisen's relation gives the expansion, at the volume of 0 K. A potential's phonons can change erratically with strain. Which axis expands most is often wrong. The potential gives the forces and stresses. Our own scripts relax the crystal and take its compliance and force constants by finite differences, phonopy interpolates those, and the scripts sum over the modes.", "caveats": ["This first-order formula was chosen here over the full quasi-harmonic one because it matched measured expansions better, and this crystal may have been among those compared."]}, "structure": {"cell": {"a": 6.608}, "sites": [["Ba", "4a", 0, 0, 0], ["Se", "4b", 0.5, 0.5, 0.5]], "relaxed_in": "r²SCAN+rVV10", "starting_structure": "a measured one from the Crystallography Open Database"}, "values": {"mean_linear_thermal_expansion_at_300_K_by_a_learned_potential_in_10⁻⁶/K": 14.0, "mean_linear_thermal_expansion_from_300_to_1000_K_by_a_learned_potential_in_10⁻⁶/K": 14.2, "mean_Grüneisen_parameter_at_300_K_by_a_learned_potential": 1.48, "thermal_pressure_coefficient_at_300_K_by_a_learned_potential_in_MPa/K": 1.64, "Reuss_bulk_modulus_at_300_K_by_a_learned_potential_in_GPa": "37.7 (and 39.5 at 0 K without vibrations)", "heat_capacity_at_constant_pressure_at_300_K_by_a_learned_potential_in_J/(K·mol_of_atoms)": 24.9, "thermal_expansion_along_a_at_300_K_by_a_learned_potential_in_10⁻⁶/K": 14.0, "thermal_expansion_along_b_at_300_K_by_a_learned_potential_in_10⁻⁶/K": 14.0, "thermal_expansion_along_c_at_300_K_by_a_learned_potential_in_10⁻⁶/K": 14.0}, "notes_on_the_results": {"notes": ["Thermal expansion, quasi-harmonic to first order, in the learned potential PET-MAD, which learned r²SCAN. The potential itself relaxed the crystal, to 36.54 Å³ per atom, and every value here is for that structure, which DFT didn't relax. The phonons are on a dense mesh, with the crystal pulled and pushed a little. It leaves out electrons, spins, defects, melting and other changes of phase, and any anharmonicity beyond the modes' shift with strain.", "At 300 K the mean linear coefficient is 14.0 × 10⁻⁶/K. The mean coefficient is 11.9 at 100 K, 13.7 at 200 K, 14.2 at 400 K, 14.2 at 500 K, 14.3 at 700 K and 14.3 at 1000 K, and averages 14.2 from 300 to 1000 K. The modes and the stiffness are kept as at 0 K, so a real crystal's coefficient usually rises further when hot.", "At 300 K the coefficient is the mean Grüneisen parameter, 1.48, times the heat capacity, 1.11 J/(K cm³), over three times the bulk modulus, 39.1 GPa by Reuss's bound, all at the volume that zero-point motion gives at 0 K. The first two multiply to the thermal pressure coefficient, by which the pressure rises at fixed volume: 1.64 MPa/K.", "The lowest third of the modes, at 63 cm⁻¹ on average and with 77% of their kinetic energy on Ba, have a Grüneisen parameter of 0.95, and add 3.0 × 10⁻⁶/K to the mean coefficient. For the middle third (102 cm⁻¹, 60% on Se) those are 1.72 and 5.4, and for the highest (125 cm⁻¹, 67% on Se) 1.79 and 5.6.", "Zero-point motion changes the static crystal's volume by +0.32%, and warming to 300 K by a further +1.00%. That takes the bulk modulus from the static crystal's 39.5 GPa to 37.7. The heat capacity at 300 K is 24.5 J/(K·mol of atoms) at constant volume, and 24.9 at constant pressure."]}, "run_times": {"this_calculation": ["The learned potential PET-MAD, relaxation (2 atoms): 15 s on 4 vCPUs (AMD EPYC).", "The learned potential PET-MAD, relaxation, and quasi-harmonic phonons in supercells (2-atom unit cell): 33 s on 4 vCPUs (AMD EPYC).", "Together these used 3.2 vCPU-minutes."]}}